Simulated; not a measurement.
{"formula": "Ca5Sn2", "space_group": "Ibam", "property": "electric field gradients and quadrupole couplings", "method": {"name": "r²SCAN", "program": "dft", "known_error": "In our tests on 74 crystals, none a known magnet or with a U, 83 quadrupole couplings lay typically 10% from the measured ones, but small ones can be far off, and in four salts with nearly degenerate d orbitals Fe's Mössbauer splittings were mostly 1.6 to 3 times too large."}, "notes": ["The gradients are for atoms at rest. Vzz is the tensor's principal value of largest size. A coupling is the size of eQVzz/h, for the isotope's tabulated quadrupole moment Q (Stone, IAEA, INDC(NDS)-0833, 2021). A site's number counts its element's sites in the structure's order.", "Spin–orbit coupling is left out, which can move the gradients at and beside Sn. In our tests it moved some heavy elements' by next to nothing, and Bi's in Bi₂Se₃ by over half."], "caution": "Some of these results are doubtful; see the notes after them.", "values": {"sites": {"Ca1": {"Vzz_1e21_V_per_m2": -0.38, "asymmetry": 0.53, "Vzz_axis": "at 77° to its shortest bond (to Ca)", "isotope": "43Ca", "quadrupole_coupling_size_MHz": 0.378, "highest_NQR_line_MHz": 0.079}, "Ca2": {"Vzz_1e21_V_per_m2": -1.09, "asymmetry": 0.6, "isotope": "43Ca", "quadrupole_coupling_size_MHz": 1.08, "highest_NQR_line_MHz": 0.223}, "Ca3": {"Vzz_1e21_V_per_m2": -1.93, "asymmetry": 0.58, "Vzz_axis": "towards a neighbouring Sn", "isotope": "43Ca", "quadrupole_coupling_size_MHz": 1.9, "highest_NQR_line_MHz": 0.393}, "Sn": {"Vzz_1e21_V_per_m2": -3.75, "asymmetry": 0.43}}}, "structure": {"cell": {"a": 8.371, "b": 15.458, "c": 6.948}, "sites": [["Ca", "4a", 0, 0, 0.25], ["Ca", "8g", 0, 0.2272, 0.25], ["Ca", "8j", 0.1531, 0.4167, 0], ["Sn", "8j", 0.2233, 0.6278, 0]], "relaxed_in": "r²SCAN", "starting_structure": "a calculated one from the Alexandria database"}, "ground_state": {"method": "r²SCAN", "program": "dft", "energy_above_hull_meV_per_atom": 58, "magnetic_order": "antiferromagnetic"}, "notes_on_the_results": {"notes": ["At Sn, a coarser mesh of k-points may change the gradient by up to a quarter, or by 0.04 × 10²¹ V/m² where it is small.", "The gradients are those of the magnetic state, whose order, uneven filling of the orbitals or slight distortion can give a site a gradient or an asymmetry that the structure's symmetry forbids. Where it makes a site's atoms differ, the largest is given. Vzz runs from −1.09 to −1.01 at Ca2 and from −3.75 to −3.58 at Sn. An NQR line leaves out the hyperfine field of that order, which would split it.", "The remaining notes are on the crystal's structure and ground state.", "Another structure of this formula, one from Alexandria in space group Cccm, lies 8 meV per atom below the crystal.", "DFT often gives a metal weak moments that the real one lacks, so this one's may not be real."]}, "run_times": {"this_property": ["r²SCAN single point with electric field gradients, 2 runs (28 atoms, spin-polarised): 1.9 min (72 k-points) and 4.5 min (120 k-points) on 16 vCPUs (Intel Xeon)."]}}